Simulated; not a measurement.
{"formula": "Na4CuTeO6", "space_group": "C2/c", "property": "a calculation that gave no result", "of": {"calculation": "magnetocrystalline anisotropy", "settings": {"functional": "r2SCAN", "self-consistent": false}}, "method": {"name": "magnetocrystalline anisotropy, for the crystal as relaxed in r²SCAN+U (U = 3 eV on Cu)", "program": "dft"}, "notes": ["The remaining notes are on the crystal's structure and ground state.", "In our tests on ten oxides and oxychlorides of divalent Cu, the gap in r²SCAN with a U missed measured ones by 0.4 eV on average, and was from 1.0 too narrow to 0.4 too wide.", "r²SCAN+U can choose the wrong magnetic order, or give one to a crystal that really has none."], "caution": "The crystal's structure or ground state is in some doubt; see the notes after the results.", "structure": {"cell": {"a": 5.651, "b": 9.897, "c": 10.443, "beta": 104.72}, "sites": [["Na", "4e", 0, 0.224, 0.25], ["Na", "4e", 0, 0.5631, 0.25], ["Na", "8f", 0.2427, 0.413, 0.501], ["Cu", "4c", 0.25, 0.25, 0], ["Te", "4e", 0, 0.895, 0.25], ["O", "8f", 0.0744, 0.2464, 0.6299], ["O", "8f", 0.1076, 0.0298, 0.1498], ["O", "8f", 0.1715, 0.3803, 0.1264]], "relaxed_in": "r²SCAN+U (U = 3 eV on Cu)", "starting_structure": "a calculated one from the Open Quantum Materials Database"}, "ground_state": {"method": "r²SCAN+U", "program": "dft", "energy_above_hull_meV_per_atom": 0, "magnetic_order": "ferromagnetic", "kind_of_order_is_decided_in_this_method": false}, "notes_on_the_results": {"notes": ["The anisotropy is not settled, since second variation comes out unstable, and self-consistent runs alone aren't made for an order of so low a symmetry. The finest k-mesh has 45 points, with a smearing of 0.05 eV. An unstable response may be the method's fault, or the calculated collinear order may be no minimum.", "The remaining notes are on the crystal's structure and ground state.", "The magnetic order is undecided, since the lowest states are too close to rank with confidence.", "The gap depends on the order: in r²SCAN+U and on the same k-points, another state, with opposed spins and no net moment, has a gap that is 0.10 eV wider."]}, "run_times": {"this_calculation": ["r²SCAN single point with force-theorem magnetic anisotropy, stopped by an error, 3 runs (24 atoms, 45 k-points, spin-polarised): 50 to 95 s each on 16 vCPUs (Intel Xeon), summing to 3.6 min.", "r²SCAN single point (24 atoms, 45 k-points, spin-polarised): 28 s on 16 vCPUs (Intel Xeon).", "pymatgen, Ewald sums of magnetic dipoles: 2 s on 4 vCPUs (AMD EPYC).", "Together these used 66 vCPU-minutes."]}}